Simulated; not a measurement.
{"formula": "SrBiVO5", "space_group": "P-1", "property": "lattice thermal conductivity", "of": {"temperature_K": 600}, "method": {"name": "the phonons' Boltzmann equation with three-phonon, four-phonon and isotope scattering, and wave-like tunnelling between branches, on forces from r²SCAN", "program": "The DFT code, phono3py 4.13 and FourPhonon 1.3, with our own scripts for the force constants", "known_error": "In our test of r²SCAN near 300 K on 7 crystals with such strongly damped phonons, it was typically a factor of 1.4 from the measured value, and mostly too low."}, "notes": ["The crystal is taken as perfectly ordered, and any mixing of its elements on one kind of site, as in a solid solution, would usually lower the conductivity, and greatly if their masses differ widely.", "The conductivity is a mean over directions, for the perfect lattice as it is at 0 K, whether or not that survives to this temperature.", "The force constants were fitted to the forces in 142 randomly displaced supercells, with Born charges found by perturbation theory with r²SCAN.", "The strongest bonds set the cubic forces' share, which says little of a loosely held atom.", "The carriers' medians are weighted by the heat that each mode carries, and that of the free path needn't be the product of the other two. These medians follow whichever modes still carry the heat, so more scattering can raise them.", "Branches are counted from the lowest at each wavevector.", "The phonons' mesh has 441 wavevectors, and a listed mode's share of the heat is that of all its equivalent wavevectors together. The modes nearest Γ also stand for the longer waves that the mesh misses, so their shares, and those of the lowest frequencies, depend on the mesh. The four-phonon rates are sampled at random, so the lifetime and share of a mode that is scattered mostly that way can be far off.", "Tunnelling between branches is in the conductivity, and is left out of the shares of the heat and of the medians.", "Wavevectors q are in the reciprocal axes of the conventional cell.", "The vibrations are calculated without spin–orbit coupling, which can shift them with such heavy atoms."], "caution": "Some of these results are doubtful; see the notes after them.", "structure": {"cell": {"a": 5.826, "b": 7.067, "c": 7.164, "alpha": 105.28, "beta": 111.26, "gamma": 99.52}, "sites": [["Sr", "2i", 0.1853, 0.1131, 0.326], ["Bi", "2i", 0.4112, 0.7475, 0.9697], ["V", "2i", 0.1801, 0.6568, 0.3711], ["O", "2i", 0.0464, 0.4059, 0.2026], ["O", "2i", 0.0482, 0.2255, 0.6301], ["O", "2i", 0.2596, 0.9976, 0.9698], ["O", "2i", 0.3714, 0.6718, 0.6255], ["O", "2i", 0.3863, 0.8029, 0.3047]], "relaxed_in": "r²SCAN", "starting_structure": "a calculated one from the Open Quantum Materials Database"}, "values": {"conductivity_W_per_m_K": 1.5, "conductivity_by_axis_W_per_m_K": {"a": 1.5, "b": 1.3, "c": 1.6}, "principal_conductivities_W_per_m_K": [1.1, 1.5, 1.8], "isotopically_pure_conductivity_W_per_m_K": 1.5, "conductivity_in_100_nm_grains_W_per_m_K": 1.3, "conductivity_by_axis_within_one_100_nm_grain_W_per_m_K": {"a": 1.3, "b": 1.2, "c": 1.5}, "frequency_below_which_heat_is_carried_in_100_nm_grains_cm-1": {"50%": 45, "90%": 520}, "percent_of_heat_by_the_lowest_three_branches_in_100_nm_grains": 70, "lattice_thermal_diffusivity_mm2_per_s": 0.61, "isochoric_heat_capacity_MJ_per_m3_K": 2.42, "heat_carriers": {"median_free_path_nm": 9.4, "median_speed_km_per_s": 2.3, "median_lifetime_ps": 4.1, "percent_of_heat_capacity_that_carries_half_the_heat": 0.89}, "frequency_below_which_heat_is_carried_cm-1": {"50%": 40, "90%": 414}, "percent_of_heat_by_frequency_cm-1": {"0 to 100": 79, "100 to 200": 5, "200 to 300": 3, "300 to 400": 2, "400 to 500": 2, "500 to 600": 1, "600 to 700": 0, "700 to 800": 4, "over 800": 3}, "percent_of_heat_by_branch": {"1": 27, "2": 30, "3": 18, "4": 1, "5": 1, "6": 1, "7 to 48": 22}, "modes_that_carry_the_most_heat": [{"branch": 2, "at": "q = (1/9, 0, 0)", "equivalent_wavevectors": 2, "frequency_cm-1": 18, "speed_km_per_s": 2.4, "lifetime_ps": 37, "percent_of_heat": 2.6}, {"branch": 2, "at": "q = (1/9, 0, −1/7)", "equivalent_wavevectors": 2, "frequency_cm-1": 18, "speed_km_per_s": 2.5, "lifetime_ps": 29, "percent_of_heat": 2.3}, {"branch": 2, "at": "q = (0, 0, 1/7)", "equivalent_wavevectors": 2, "frequency_cm-1": 22, "speed_km_per_s": 3.7, "lifetime_ps": 12, "percent_of_heat": 2.0}, {"branch": 3, "at": "q = (0, 1/7, 0)", "equivalent_wavevectors": 2, "frequency_cm-1": 29, "speed_km_per_s": 3.8, "lifetime_ps": 10, "percent_of_heat": 1.9}, {"branch": 1, "at": "q = (0, 1/7, 0)", "equivalent_wavevectors": 2, "frequency_cm-1": 13, "speed_km_per_s": 2.1, "lifetime_ps": 28, "percent_of_heat": 1.6}, {"branch": 2, "at": "q = (0, 1/7, 0)", "equivalent_wavevectors": 2, "frequency_cm-1": 20, "speed_km_per_s": 2.6, "lifetime_ps": 17, "percent_of_heat": 1.5}, {"branch": 3, "at": "q = (1/9, 0, 0)", "equivalent_wavevectors": 2, "frequency_cm-1": 29, "speed_km_per_s": 4.1, "lifetime_ps": 7.2, "percent_of_heat": 1.4}, {"branch": 3, "at": "q = (1/9, 0, −1/7)", "equivalent_wavevectors": 2, "frequency_cm-1": 34, "speed_km_per_s": 4.4, "lifetime_ps": 5.7, "percent_of_heat": 1.4}], "heat_capacity_weighted_anharmonic_linewidth_percent_of_frequency": 7.2, "cubic_forces_at_classical_thermal_displacements_percent_of_harmonic": 21, "four_phonon_percent_of_heat_carrying_phonons_scattering": 20, "tunnelling_percent_of_conductivity": 29}, "ground_state": {"method": "r²SCAN", "program": "dft", "energy_above_hull_meV_per_atom": 0, "magnetic_order": "none"}, "notes_on_the_results": {"notes": ["The direction of the lowest principal value lies 29° from b.", "The conductivity would be 20% higher without four-phonon scattering, and unchanged in the relaxation-time approximation.", "Our own correction for the longest sound waves, which phono3py's mesh samples poorly, gives 10% of the conductivity.", "The grains' walls are taken to scatter every phonon. The conductivity in grains includes 0.43 W/(m K) of tunnelling, which was calculated again with the walls' scattering added to the modes' widths. The values by axis within one grain include tunnelling.", "Tunnelling isn't calculated again for the mean values without four-phonon scattering and with one isotope of each element, but is held at 0.43 W/(m K).", "By the fitted force constants, the lowest optical mode at Γ is 71 cm⁻¹, with 58% of its kinetic energy on Bi, 20% on Sr and 13% on O; and the lowest mode of the waves that double the cell, at q = (0, 1/2, 0), is 28 cm⁻¹, moving the atoms mostly along c, with 55% of its kinetic energy on Bi, 22% on Sr and 14% on O. Under 40 cm⁻¹ the fit can be off by tens of cm⁻¹, and can hide a weak instability. A mode can be low because its atoms are heavy, so these shares needn't show which atom is held most loosely.", "At 600 K its phonons are strongly damped. Heat then also shifts their frequencies, which is left out, and can change the value by a third or more.", "A separate calculation of its harmonic spectrum, by frozen waves, found no imaginary mode at its own wavevectors.", "The remaining notes are on the crystal's structure and ground state.", "Without spin–orbit coupling, a wide gap in r²SCAN of an oxide of Bi is typically within about 10% of the measured edge of absorption."]}, "run_times": {"this_property": ["Drawing of randomly displaced supercells: 3 s on 4 vCPUs (AMD EPYC).", "r²SCAN single point, 120 runs: from 6 s (48 atoms, 2×2×2 k-mesh) to 27 s (80 atoms, 2×2×2 k-mesh) on 16 vCPUs, summing to 27 min.", "r²SCAN single point, 26 runs: from 16 s (48 atoms, 4 k-points) to 28 s (80 atoms, 2 k-points) on 4 vCPUs (AMD EPYC), summing to 9.1 min.", "r²SCAN DFPT permittivity and Born charges with their ground state (16 atoms, 36 k-points, further k-points of its own for the field's response): 15 s on 16 vCPUs (AMD EPYC).", "phono3py and FourPhonon, phonon Boltzmann transport with three-phonon scattering and randomly sampled four-phonon processes, after a fit of force constants to given forces (16 atoms, 441 three-phonon q-points): 8.1 min on 16 vCPUs (Intel Xeon).", "Together these used 10 vCPU-hours."]}}